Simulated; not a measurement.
{"formula": "K4Cu3PdF12", "space_group": "Im-3m", "property": "relaxed structure and formation energy", "method": {"name": "r²SCAN", "program": "dft", "known_error": "On oxides and halides in our tests, it missed measured formation enthalpies by 0.07 eV per atom and volumes by 1% on average. Its competing phases and elements may have used any of our builds. Put on one zero, their energies agreed within 0.13 meV per atom in nine of ten, but about one magnetic run in fifty ended in another state."}, "notes": ["A learned potential took the relaxation's first steps, and DFT finished it. No distortion of lower symmetry was looked for, except any that an order of spins or orbitals brings, so the crystal may be unstable against one.", "The hull is built from a list of measured and predicted phases of these elements, in the same method. Most of those were relaxed by a learned potential and then loosely by DFT, which in a few left the potential's cell as it was.", "In our tests the cohesive energies of 22 transition metals missed by 0.4 eV per atom on average, and a compound carries its elements' errors in proportion.", "A label such as F1 counts that element's sites, in the structure's order.", "The formation energy is relative to bcc K, fcc Cu, fcc Pd (ferromagnetic in r²SCAN, unlike the real metal; the moments lower that metal by about 10 meV per Pd atom) and F₂ molecules.", "Our list of phases has no other structure of this formula, so none was compared.", "Without a U, r²SCAN can turn an insulating oxide or halide with moments into a metal.", "r²SCAN can give a metal moments that are too large, or that the real one lacks, and can choose the wrong order."], "caution": "Some of these results are doubtful; see the notes after them.", "values": {"formation_energy_eV_per_atom": -2.305, "energy_above_hull_meV_per_atom": 17, "cohesive_energy_eV_per_atom": 3.79, "band_gap_eV": 0.0, "states_at_fermi_level_per_eV_per_atom": 0.16, "unenhanced_sommerfeld_coefficient_mJ_per_K2_per_mol_of_atoms": 0.38, "density_g_per_cm3": 4.19, "volume_Å3_per_atom": 13.49, "magnetic_order": "ferrimagnetic", "kind_of_order_is_decided_in_this_method": true, "net_moment_μB_per_formula_unit": 1.0, "dimensions_of_bonding": 3, "is_polar": false, "nearest_neighbours_Å": {"Cu–F": 1.94, "Pd–F": 2.13, "K–F": 2.88}, "neighbours": {"K": "12 F at 2.88 Å [KF₁₂ cuboctahedron]", "Cu": "6 F (2 at 1.94 and 4 at 2.04 Å) [CuF₆ octahedron]", "Pd": "6 F at 2.13 Å [PdF₆ octahedron]", "F1": "2 Cu at 2.04 Å (180° apart) and 4 K at 2.88 Å", "F2": "1 Cu at 1.94 Å, 1 Pd at 2.13 Å (Cu–F–Pd 180°) and 4 K at 2.88 Å"}, "shortest_distances_of_other_pairs_Å": {"K–Cu": 3.53, "K–Pd": 3.53}, "lowest_mixture_of_other_formulas": [{"formula": "KCuF3", "space_group": "I4/mcm", "share_of_atoms": 0.75, "formation_energy_eV_per_atom": -2.39, "structure_is_from": "the Materials Project"}, {"formula": "KPdF3", "space_group": "Pm-3m", "share_of_atoms": 0.25, "formation_energy_eV_per_atom": -2.121, "structure_is_from": "the Materials Project"}], "energy_above_that_mixture_meV_per_atom": 17}, "structure": {"cell": {"a": 8.142}, "sites": [["K", "8c", 0.25, 0.25, 0.25], ["Cu", "6b", 0, 0.5, 0.5], ["Pd", "2a", 0, 0, 0], ["F", "12d", 0.25, 0, 0.5], ["F", "12e", 0.2611, 0, 0]], "relaxed_in": "r²SCAN", "before_relaxation": {"source": "a calculated one from the Alexandria database", "space_group": "Im-3m", "cell": {"a": 8.262}, "sites": [["K", "8c", 0.25, 0.25, 0.25], ["Cu", "6b", 0, 0.5, 0.5], ["Pd", "2a", 0, 0, 0], ["F", "12d", 0.25, 0, 0.5], ["F", "12e", 0.2565, 0, 0]]}}, "notes_on_the_results": {"notes": ["The states at the Fermi level are averaged over about 0.1 eV. Its bands overlap so little that this average may be what gives it most of them, so they and the Sommerfeld coefficient are only rough.", "Through its 6 F, Cu shares corners with 4 Cu (Cu–F–Cu 180°) and 2 Pd. Through its 6 F, Pd shares corners with 6 Cu. That count leaves out K.", "It has no gap, as the valence and conduction bands overlap, by at least 0.10 eV."]}, "run_times": {"relaxation_and_ground_state": ["The learned potential PET-MAD, first guess at the structure, which DFT may not use (20 atoms): 14 s on 4 vCPUs (AMD EPYC).", "r²SCAN single point, 2 runs (20 atoms, spin-polarised): 54 s (32 k-points) and 55 s (5×5×5 k-mesh, light settings) on 4 vCPUs (Intel Xeon).", "r²SCAN relaxation (20 atoms, 6×6×6 k-mesh, spin-polarised, 6 steps): 14 s on 16 vCPUs (Intel Xeon).", "r²SCAN single point, 5 runs (20 atoms, light settings): from 13 s (5×5×5 k-mesh) to 31 s (5×5×5 k-mesh, spin-polarised) on 4 vCPUs (Intel Xeon), summing to 1.9 min.", "r²SCAN single point, 4 runs (spin-polarised): from 12 s (40 atoms, 54 k-points, light settings) to 18 s (20 atoms, 7×7×7 k-mesh) on 16 vCPUs (Intel Xeon), summing to 61 s.", "r²SCAN single point with band energies, 5 runs (20 atoms, 7×7×7 k-mesh, spin-polarised): from 18 s (bands at 25 k-points) to 46 s (bands at 136 k-points) on 16 vCPUs, summing to 2.4 min.", "Together these used 74 vCPU-minutes."]}}